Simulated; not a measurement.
{"formula": "Mg4CuZn", "space_group": "I422", "property": "optical response and colour of a metal", "method": {"name": "r²SCAN", "program": "dft", "known_error": "In our tests on 21 metals, its reflectance near 633 nm missed the measured one by 4 percentage points in the median, but by 19 to 28 in copper, TiN and AuAl₂, and in an earlier test by 38 in VN."}, "notes": ["The spectrum is that of independent particles, without local fields or spin–orbit coupling. The free electrons' damping isn't calculated, but taken as 0.1 eV. The transitions between bands are smeared by 0.1 eV, and their lifetimes, which would smooth peaks and dips, are left out.", "A reflectance is a flat surface's at normal incidence, and the colour is that of its mirror reflection in daylight. They and ε are means over polarisations. The film is free-standing and has that mean ε, and the sunlight is AM1.5G. The sphere is far smaller than the wavelength, and a value for a range is a mean over photon energy.", "The lowest plasmon is taken as the first energy at which ε₁ rises through zero with an ε₂ under 2, or under 5 if that zero is sharp. The strongest peak of energy loss can lie far higher. Over 8 eV ε₁ often grazes zero, so the plasmon can be many eV wide, and another zero could have counted. Its energy hasn't been tested against measurement."], "structure": {"cell": {"a": 6.561, "c": 5.162}, "sites": [["Mg", "8j", 0.3358, 0.8358, 0.25], ["Cu", "2a", 0, 0, 0], ["Zn", "2b", 0, 0, 0.5]], "relaxed_in": "r²SCAN", "starting_structure": "a calculated one from the Alexandria database"}, "values": {"unscreened_plasma_energy_of_free_electrons_eV": 6.76, "least_unscreened_plasma_energy_over_polarisations_eV": 6.48, "polarisation_of_plasmon_and_onset": "none, as they are those of the mean ε", "lowest_plasmon_eV": 11.53, "interband_onset_eV": null, "reflectance_percent": {"450 nm": 82, "550 nm": 84, "633 nm": 86, "650 nm": 86}, "permittivity_at_633_nm": {"ε1": -27, "ε2": 13}, "interband_ε2": {"0.5 eV": 94, "0.75 eV": 82, "1 eV": 87, "1.25 eV": 46, "1.5 eV": 24, "2 eV": 12, "3 eV": 5.2, "5 eV": 1.5}, "plasmonic_quality_−ε1/ε2_at_633_nm": 2.1, "colour_CIELAB": {"L*": 93, "a*": 0, "b*": 2, "C*": 2}, "sunlight_absorbed_by_an_opaque_piece_percent": 15, "daylight_through_a_10_nm_film_percent": 24, "width_of_hyperbolic_range_eV": 0.0, "absorption_of_a_small_sphere_in_water_um2_per_um3": {"400 to 700 nm": 9.2, "700 to 1350 nm": 1.4}, "mean_interband_ε2_from_800_to_2500_nm": 68}, "ground_state": {"method": "r²SCAN", "program": "dft", "energy_above_hull_meV_per_atom": 17, "magnetic_order": "none"}, "notes_on_the_results": {"notes": ["The free electrons' plasma energy is 6.76 eV (6.9 across c and 6.5 along c). With the transitions between bands, the lowest plasmon lies at 11.53 eV, where the mean ε₁ rises through zero and ε₂, with the free electrons' part, is 0.39.", "The mean ε₂ of the transitions between bands is already over 1 at 0.3 eV, the lowest energy that is looked at, so no onset is given. A clear window, in which it stays under 1 just above the plasmon, is looked for only where the plasmon lies under 5 eV.", "The absorption of a small sphere of it in water has no strong, clear peak between 0.5 and 5 eV, but rises to 272 μm² per μm³ by 5 eV. The sphere's plasmon needs ε₁ near −3.5 and a small ε₂."]}, "run_times": {"this_property": ["r²SCAN single point with independent-particle optics (6 atoms, 9×9×9 k-mesh, 71 bands, k·p interpolation between the k-points): 47 s on 4 vCPUs (AMD EPYC)."]}}